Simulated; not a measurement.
{"formula": "Ti6MoRu5", "space_group": "Immm", "property": "Bader charges", "method": {"name": "r²SCAN, with Bader's analysis of the density", "program": "our DFT code", "known_error": "In our tests on over 100 crystals, our DFT code's and VASP's mean charges of an element differed by 0.01 e in the median, and by about 0.3 e at most, in perchlorates, where our DFT code's match a calculation with all the electrons."}, "notes": ["Sites are numbered by element in the order of the structure's list, and are given only where an element's atoms differ by 0.05 e or more.", "A Bader charge is not an oxidation state: in a salt it's usually smaller, and in an alloy it also counts how the atoms share the space.", "Our own script averages the atoms' charges, and gives any maximum of the density on a bond between two like atoms of a non-metal or metalloid to those atoms.", "Electrons between the atoms, as in an electride, count as an atom's unless the density has a maximum there."], "values": {"mean_charges_e": {"Ti": 1.37, "Mo": -0.83, "Ru": -1.48}, "charges_of_unlike_sites_e": {"Ru1": -1.52, "Ru2": -1.54, "Ru3": -1.41}, "mean_basin_volumes_Å3": {"Ti": 9.3, "Mo": 18.8, "Ru": 20.0}}, "structure": {"cell": {"a": 4.355, "b": 6.15, "c": 13.068}, "sites": [["Ti", "4g", 0, 0.2494, 0], ["Ti", "8l", 0, 0.2504, 0.3334], ["Mo", "2b", 0, 0.5, 0.5], ["Ru", "2c", 0.5, 0.5, 0], ["Ru", "4i", 0, 0, 0.1689], ["Ru", "4j", 0.5, 0, 0.3334]], "relaxed_in": "r²SCAN", "starting_structure": "a calculated one from the Alexandria database"}, "ground_state": {"method": "r²SCAN", "program": "our DFT code", "energy_above_hull_meV_per_atom": 14, "magnetic_order": "none"}, "run_times": {"this_property": ["Our DFT code, r²SCAN single point with Bader charges (12 atoms, 480 k-points): 58 s on 4 vCPUs (Intel Xeon)."]}}